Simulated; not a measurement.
{"material": "amorphous Ti₀.₈Zr₀.₂O₂ on GaN", "family": "amorphous insulators on GaN and silicon carbide", "design": {"channel": "GaN", "host": "Ti", "guest": "Zr", "share": 0.2, "nitrogen": 0}, "what": "one cell of amorphous Ti₀.₈Zr₀.₂O₂", "formula": "Ti28Zr7O70", "method": "Quenched from the melt with the learned potential PET-MAD, which also gave the vibrations, and relaxed with its cell in r²SCAN (our DFT code). The gap with vibrations is from one snapshot, so its difference from the gap at rest is noisy. A gap is at Γ. It passes over one filled level for every 20 anions, and up to as many empty ones that are spread over fewer than ten atoms. The number of empty levels that are passed over is 2 in r²SCAN, 0 in HSE06, and in dielectric-dependent PBE0 0 at rest and 1 in the snapshot. So those four gaps may not all end on the same level. With no empty level passed over in each, and the same filled ones, the gaps would be 3.18, 4.38, 4.68 and 4.45 eV. Our DFT code is version 0.2.0, and VASP is version 6.6.1, in our patched build r10. PET-MAD gives forces in two ways, as the gradient of its energy and by a quicker direct prediction, which needn't agree with it. This cell was quenched with the gradient, and the glasses in the method's own check against measurements with the direct forces. The optical permittivity is from r²SCAN in VASP.", "check_against_measurements": {"summary": "Barriers for holes were compared with 18 photoemission values from three groups, mostly of simple oxides on GaN. A change of insulator within one group's values was 0.63 eV off, against 1.03 eV for predicting no change, but among the metal oxides alone it was hardly better than predicting no change. Barriers for electrons failed the same check (1.6 eV off, no better than no change), and oxynitrides, the interface's own dipole and the other properties are unchecked.", "properties": {"barrier for holes": {"bar": "missed, with an error in a change of 0.63 eV, where 0.5 was allowed and predicting no change gives 1.03", "least_change_taken_as_resolved": "0.65 eV"}}, "failed": {"barrier for electrons": "an error in a change of 1.63 eV, against a bar of 0.50 and 1.60 for predicting no change"}}, "known_limit": "Against 12 measured cases on GaN and SiC, ten of this method's conduction edges were within about 0.8 eV, as often high as low. MgO's was about 3 eV too low, and that of an oxide of Al and Ti 1.5 eV too high. So a change in the barrier for electrons between insulators was no better than predicting none.", "caveats": ["By our own rule, a cell is partly crystallised if its cations' strongest Bragg peak is over half a perfect crystal's. Glassy ones have 0.15 to 0.4 of it, and some lie between.", "The hybrid's gaps of these glasses can miss those of real films by about 2 eV either way. Silica's is 9.9 eV against a measured 8.9 (Afanas'ev and Stesmans, 2000), and MgO's barriers on GaN are 2.3 eV for holes and 0.1 for electrons, against a measured 1.2 and 2.8 (Supardan and colleagues, 2019)."], "quench_ps": 13.8, "partly_crystallised": false, "density_g_cm3": 3.941, "optical_permittivity_zz": 4.948, "gap_ev": {"r2scan": 3.306, "hse06": 4.376, "dielectric_dependent_pbe0": 4.683, "dielectric_dependent_pbe0_with_vibrations": 4.655}, "cations": {"Ti": {"anions_around": 5.571, "median_bond_angstrom": 1.93}, "Zr": {"anions_around": 7.0, "median_bond_angstrom": 2.159}}, "largest_force_left_ev_angstrom": 0.039, "structure_from_learned_potential": {"lattice_angstrom": [[10.923, 0.0, 0.0], [0.0, 10.923, 0.0], [0.0, 0.0, 10.923]], "sites_fractional": [["O", 0.4178, 0.6173, 0.9447], ["Ti", 0.8119, 0.4435, 0.4221], ["Ti", 0.0405, 0.4674, 0.2794], ["O", 0.9238, 0.5427, 0.9711], ["Ti", 0.0442, 0.6873, 0.5078], ["Ti", 0.2346, 0.0417, 0.8917], ["O", 0.5686, 0.2686, 0.1119], ["O", 0.8808, 0.0311, 0.6706], ["O", 0.213, 0.8672, 0.9004], ["O", 0.707, 0.0023, 0.9942], ["O", 0.1018, 0.3077, 0.3245], ["O", 0.9992, 0.741, 0.8515], ["O", 0.9118, 0.0668, 0.9215], ["Zr", 0.988, 0.1711, 0.773], ["O", 0.7205, 0.135, 0.2043], ["Zr", 0.3523, 0.7868, 0.9931], ["Ti", 0.1766, 0.7261, 0.2253], ["Ti", 0.7379, 0.3135, 0.1728], ["Ti", 0.915, 0.7906, 0.2412], ["Ti", 0.2924, 0.0131, 0.1695], ["O", 0.6715, 0.3364, 0.3662], ["O", 0.5696, 0.702, 0.6442], ["O", 0.207, 0.6638, 0.0612], ["O", 0.0137, 0.6263, 0.1907], ["O", 0.705, 0.842, 0.7664], ["Ti", 0.8544, 0.6599, 0.8795], ["Ti", 0.5591, 0.5868, 0.5155], ["O", 0.3835, 0.9935, 0.006], ["O", 0.7083, 0.5753, 0.4263], ["Zr", 0.5523, 0.0823, 0.0646], ["O", 0.4099, 0.3215, 0.3487], ["O", 0.8035, 0.2214, 0.7774], ["O", 0.5541, 0.6858, 0.1309], ["O", 0.6377, 0.3933, 0.7701], ["O", 0.9647, 0.5421, 0.4203], ["Ti", 0.8137, 0.3984, 0.7307], ["O", 0.9805, 0.3675, 0.7716], ["Ti", 0.4346, 0.0705, 0.628], ["Ti", 0.628, 0.5982, 0.2466], ["O", 0.8233, 0.3702, 0.5668], ["O", 0.4908, 0.6097, 0.3621], ["O", 0.418, 0.785, 0.7972], ["O", 0.353, 0.0727, 0.7701], ["Ti", 0.8525, 0.0858, 0.0784], ["Ti", 0.6916, 0.017, 0.336], ["O", 0.1641, 0.7261, 0.4055], ["O", 0.4477, 0.8966, 0.5683], ["O", 0.4501, 0.3758, 0.9408], ["O", 0.8226, 0.5647, 0.7398], ["Ti", 0.5273, 0.5215, 0.0108], ["O", 0.0693, 0.0353, 0.4881], ["O", 0.5782, 0.1115, 0.4165], ["O", 0.6104, 0.0263, 0.6659], ["O", 0.874, 0.3907, 0.2697], ["O", 0.9286, 0.8048, 0.4026], ["Ti", 0.2697, 0.3475, 0.9168], ["O", 0.1795, 0.0728, 0.0593], ["Ti", 0.6213, 0.8704, 0.6027], ["Ti", 0.1219, 0.2192, 0.1719], ["O", 0.6857, 0.8748, 0.4578], ["O", 0.7961, 0.7694, 0.9944], ["O", 0.0882, 0.2361, 0.6228], ["Ti", 0.5856, 0.7383, 0.837], ["O", 0.1042, 0.0134, 0.7749], ["O", 0.9892, 0.815, 0.6162], ["O", 0.2752, 0.2921, 0.0893], ["O", 0.3115, 0.8388, 0.1806], ["O", 0.8325, 0.9259, 0.1825], ["O", 0.8338, 0.0512, 0.4108], ["O", 0.7542, 0.7119, 0.2291], ["Ti", 0.3707, 0.7605, 0.6391], ["Zr", 0.1728, 0.1879, 0.4625], ["Ti", 0.5432, 0.2713, 0.4521], ["O", 0.6514, 0.6018, 0.9061], ["O", 0.1695, 0.4766, 0.8902], ["O", 0.5746, 0.1589, 0.8759], ["O", 0.551, 0.8326, 0.9716], ["O", 0.214, 0.7894, 0.6629], ["O", 0.4189, 0.1194, 0.1967], ["O", 0.8136, 0.2591, 0.0433], ["O", 0.5929, 0.9398, 0.1985], ["O", 0.071, 0.403, 0.1149], ["O", 0.1629, 0.2159, 0.8784], ["Ti", 0.514, 0.297, 0.7898], ["Ti", 0.4201, 0.3138, 0.1748], ["Ti", 0.0772, 0.5459, 0.0274], ["Zr", 0.3325, 0.4915, 0.414], ["O", 0.2059, 0.533, 0.2907], ["O", 0.3248, 0.3499, 0.7565], ["O", 0.5112, 0.2282, 0.6259], ["O", 0.0989, 0.5703, 0.617], ["O", 0.4431, 0.4763, 0.1623], ["O", 0.5159, 0.4339, 0.5317], ["Ti", 0.9305, 0.9633, 0.5181], ["Ti", 0.0884, 0.8439, 0.7592], ["O", 0.2356, 0.3782, 0.5168], ["O", 0.0725, 0.8477, 0.201], ["Ti", 0.6795, 0.8217, 0.1016], ["O", 0.2021, 0.1095, 0.2818], ["Zr", 0.7336, 0.0514, 0.8097], ["Zr", 0.1477, 0.41, 0.6835], ["O", 0.6769, 0.4777, 0.1389], ["O", 0.3308, 0.1179, 0.5106], ["O", 0.9805, 0.144, 0.1678], ["O", 0.3693, 0.6138, 0.5553]]}, "structure_after_r2scan": {"lattice_angstrom": [[11.21, -0.365, 0.148], [-0.365, 10.693, -0.058], [0.148, -0.058, 10.907]], "sites_fractional": [["O", 0.3715, 0.5832, 0.0016], ["Ti", 0.8084, 0.4435, 0.4215], ["Ti", 0.0402, 0.4679, 0.2836], ["O", 0.9158, 0.548, 0.9794], ["Ti", 0.0483, 0.6865, 0.5122], ["Ti", 0.2339, 0.0496, 0.892], ["O", 0.5699, 0.235, 0.1249], ["O", 0.892, 0.0367, 0.6715], ["O", 0.2145, 0.8676, 0.8827], ["O", 0.7077, 0.9992, 0.9977], ["O", 0.1044, 0.3161, 0.3264], ["O", 0.998, 0.757, 0.8553], ["O", 0.9115, 0.0704, 0.9169], ["Zr", 0.9951, 0.1765, 0.7728], ["O", 0.7467, 0.1327, 0.2258], ["Zr", 0.3361, 0.7765, 0.9813], ["Ti", 0.1807, 0.7258, 0.234], ["Ti", 0.7344, 0.3018, 0.1756], ["Ti", 0.9361, 0.7984, 0.2375], ["Ti", 0.2602, 0.9958, 0.1692], ["O", 0.6686, 0.3353, 0.3693], ["O", 0.5674, 0.7074, 0.6468], ["O", 0.179, 0.6823, 0.0515], ["O", 0.0147, 0.6366, 0.2043], ["O", 0.7009, 0.8597, 0.7533], ["Ti", 0.8628, 0.6596, 0.875], ["Ti", 0.5631, 0.6052, 0.504], ["O", 0.3634, 0.9823, 0.0008], ["O", 0.714, 0.5795, 0.4212], ["Zr", 0.5343, 0.0451, 0.0555], ["O", 0.399, 0.2911, 0.3568], ["O", 0.8142, 0.2233, 0.7785], ["O", 0.5721, 0.6755, 0.1234], ["O", 0.6526, 0.3771, 0.7821], ["O", 0.9662, 0.5407, 0.4266], ["Ti", 0.8226, 0.3924, 0.729], ["O", 0.9876, 0.3746, 0.7583], ["Ti", 0.4334, 0.0769, 0.6343], ["Ti", 0.6483, 0.5979, 0.2424], ["O", 0.8171, 0.3676, 0.5657], ["O", 0.5083, 0.6273, 0.3498], ["O", 0.4099, 0.7362, 0.8086], ["O", 0.3618, 0.0995, 0.7837], ["Ti", 0.8553, 0.0888, 0.0764], ["Ti", 0.6801, 0.0163, 0.3466], ["O", 0.1608, 0.7429, 0.4062], ["O", 0.445, 0.8992, 0.5947], ["O", 0.4552, 0.3589, 0.9551], ["O", 0.8234, 0.5688, 0.7423], ["Ti", 0.5075, 0.5219, 0.03], ["O", 0.0643, 0.0533, 0.4757], ["O", 0.5676, 0.1075, 0.423], ["O", 0.6171, 0.0445, 0.6605], ["O", 0.8751, 0.3915, 0.2707], ["O", 0.9276, 0.8116, 0.3974], ["Ti", 0.2746, 0.3681, 0.9216], ["O", 0.1715, 0.0698, 0.0549], ["Ti", 0.6151, 0.8834, 0.6011], ["Ti", 0.127, 0.2273, 0.1714], ["O", 0.6524, 0.8587, 0.4453], ["O", 0.746, 0.7514, 0.9481], ["O", 0.1104, 0.2397, 0.6265], ["Ti", 0.5887, 0.7412, 0.84], ["O", 0.1112, 0.0218, 0.7721], ["O", 0.9957, 0.8187, 0.6129], ["O", 0.2798, 0.2911, 0.0933], ["O", 0.3165, 0.8259, 0.1789], ["O", 0.853, 0.9165, 0.1467], ["O", 0.8172, 0.0345, 0.4298], ["O", 0.7736, 0.7142, 0.209], ["Ti", 0.3686, 0.7479, 0.6442], ["Zr", 0.1917, 0.2, 0.4603], ["Ti", 0.5366, 0.2732, 0.4568], ["O", 0.5882, 0.5836, 0.8898], ["O", 0.1626, 0.4858, 0.8874], ["O", 0.5796, 0.1448, 0.8834], ["O", 0.5354, 0.8408, 0.973], ["O", 0.2203, 0.7941, 0.6554], ["O", 0.4047, 0.0908, 0.1926], ["O", 0.8092, 0.2586, 0.042], ["O", 0.6037, 0.9323, 0.1985], ["O", 0.0759, 0.4088, 0.1166], ["O", 0.1676, 0.2298, 0.8828], ["Ti", 0.5231, 0.2866, 0.8072], ["Ti", 0.422, 0.2795, 0.1799], ["Ti", 0.0712, 0.5471, 0.0189], ["Zr", 0.3545, 0.4911, 0.3795], ["O", 0.2114, 0.548, 0.2883], ["O", 0.331, 0.3806, 0.7654], ["O", 0.509, 0.2412, 0.6298], ["O", 0.1057, 0.5773, 0.6182], ["O", 0.4435, 0.4526, 0.1991], ["O", 0.5127, 0.4458, 0.5122], ["Ti", 0.9346, 0.9666, 0.5179], ["Ti", 0.0969, 0.8506, 0.7523], ["O", 0.2489, 0.3924, 0.5085], ["O", 0.0963, 0.8701, 0.2111], ["Ti", 0.6946, 0.8264, 0.0964], ["O", 0.2003, 0.118, 0.2787], ["Zr", 0.7366, 0.0502, 0.8102], ["Zr", 0.1644, 0.4186, 0.6806], ["O", 0.6733, 0.4655, 0.144], ["O", 0.325, 0.1069, 0.5258], ["O", 0.9844, 0.1533, 0.1576], ["O", 0.3745, 0.6251, 0.5296]]}, "run_times": ["r²SCAN and HSE06 on the channel's crystal in our DFT code (4 atoms): 11 s on 16 vCPUs (Intel Xeon).", "melt and quench of the insulator on the channel with PET-MAD, 10 runs (282 atoms): 543 to 1,715 s each on 16 vCPUs (AMD EPYC, Intel Xeon).", "r²SCAN relaxation of the stack in our DFT code, 10 runs (372 atoms): 385 to 1,401 s each on 16 vCPUs (Intel Xeon).", "melt, quench and vibrations of the glass with PET-MAD, on its energy's gradient, 6 runs (105 atoms): 2,030 to 4,147 s each on 4 vCPUs (AMD EPYC, Intel Xeon).", "r²SCAN relaxation of the glass in our DFT code, 6 runs (105 atoms): 152 to 513 s each on 16 vCPUs (AMD EPYC, Intel Xeon).", "levels of the glass in our DFT code, once with HSE06 and twice with dielectric-dependent PBE0, 6 runs (105 atoms): 256 to 334 s each on 16 vCPUs (AMD EPYC)."]}